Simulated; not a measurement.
{"formula": "SrPd2Al2", "space_group": "I4/mmm", "property": "optical response and colour of a metal", "method": {"name": "r²SCAN", "program": "dft", "known_error": "In our tests on 21 metals, its reflectance near 633 nm missed the measured one by 4 percentage points in the median, but by 19 to 28 in copper, TiN and AuAl₂, and in an earlier test by 38 in VN."}, "notes": ["The spectrum is that of independent particles, without local fields or spin–orbit coupling. The free electrons' damping isn't calculated, but taken as 0.1 eV. The transitions between bands are smeared by 0.1 eV, and their lifetimes, which would smooth peaks and dips, are left out.", "A reflectance is a flat surface's at normal incidence, and the colour is that of its mirror reflection in daylight. They and ε are means over polarisations. The film is free-standing and has that mean ε, and the sunlight is AM1.5G. The sphere is far smaller than the wavelength, and a value for a range is a mean over photon energy.", "The lowest plasmon is taken as the first energy at which ε₁ rises through zero with an ε₂ under 2, or under 5 if that zero is sharp. The strongest peak of energy loss can lie far higher. Over 8 eV ε₁ often grazes zero, so the plasmon can be many eV wide, and another zero could have counted. Its energy hasn't been tested against measurement."], "caution": "The crystal's structure or ground state is in some doubt; see the notes after the results.", "structure": {"cell": {"a": 4.207, "c": 11.409}, "sites": [["Sr", "2a", 0, 0, 0], ["Pd", "4e", 0, 0, 0.3732], ["Al", "4d", 0, 0.5, 0.25]], "relaxed_in": "r²SCAN", "starting_structure": "a calculated one, made by putting other elements into a structure from the Materials Project or the Crystallography Open Database and relaxing it with the learned potential PET-OMat"}, "values": {"unscreened_plasma_energy_of_free_electrons_eV": 5.94, "least_unscreened_plasma_energy_over_polarisations_eV": 3.85, "polarisation_of_plasmon_and_onset": "across c", "lowest_plasmon_eV": 12.37, "interband_onset_eV": null, "reflectance_percent": {"450 nm": 62, "550 nm": 80, "633 nm": 83, "650 nm": 84}, "permittivity_at_633_nm": {"ε1": -17, "ε2": 8.3}, "interband_ε2": {"0.5 eV": 52, "0.75 eV": 44, "1 eV": 42, "1.25 eV": 34, "1.5 eV": 24, "2 eV": 7.2, "3 eV": 4.1, "5 eV": 3.5}, "plasmonic_quality_−ε1/ε2_at_633_nm": 2.1, "colour_CIELAB": {"L*": 91, "a*": -3, "b*": 14, "C*": 14}, "sunlight_absorbed_by_an_opaque_piece_percent": 23, "daylight_through_a_10_nm_film_percent": 44, "width_of_hyperbolic_range_eV": 0.0, "absorption_of_a_small_sphere_in_water_um2_per_um3": {"400 to 700 nm": 37, "700 to 1350 nm": 2.4}, "mean_interband_ε2_from_800_to_2500_nm": 39}, "ground_state": {"method": "r²SCAN", "program": "dft", "energy_above_hull_meV_per_atom": 32, "magnetic_order": "none"}, "notes_on_the_results": {"notes": ["The free electrons' plasma energy is 5.94 eV (6.7 across c and 3.9 along c). The plasmon is given for light polarised across c, where the crystal conducts best. That polarisation's ε₁ first rises through zero at 3.70 eV, but with an ε₂ of 5.8 that is too damped to count as a plasmon. The lowest zero that is sharp, or has little loss, is the plasmon at 12.37 eV.", "Up to 8 eV, the mean ε₂ of the transitions between bands has a local peak of 6.0 at 3.8 eV. For light polarised across c, the ε₂ of the transitions between bands is already over 1 at 0.3 eV, the lowest energy that is looked at, so no onset is given. A clear window, in which it stays under 1 just above the plasmon, is looked for only where the plasmon lies under 5 eV.", "At 633 nm, depending on the polarisation, it reflects 86% across c and 79% along c, a contrast of 6 points by the unrounded values.", "Between 0.5 and 5 eV, a small sphere of it in water absorbs with its most prominent peak at 2.84 eV, where its cross-section for each volume is 79 μm² per μm³ and ε is −3.4 + 3.4i for the polarisation that absorbs most. By 5 eV that cross-section has risen further, to 102. The sphere's plasmon needs ε₁ near −3.5 and a small ε₂.", "From 5.30 eV to 6.09 eV, ε₁ is negative for one polarisation and positive for another, and that is the widest of several such stretches. But to count as hyperbolic it has to be larger in size than ε₂ in both, and no such range is 0.05 eV wide. Within that stretch it comes nearest at 5.75 eV, where ε is −0.66 + 2.8i across c and 0.81 + 3.5i along c.", "The remaining notes are on the crystal's structure and ground state.", "Another structure of this formula, one from Alexandria in space group P4/nmm, lies 18 meV per atom below the crystal."]}, "run_times": {"this_property": ["r²SCAN single point with independent-particle optics (5 atoms, 576 k-points, 74 bands, k·p interpolation between the k-points): 72 s on 4 vCPUs (Intel Xeon)."]}}